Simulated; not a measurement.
{"formula": "Tl2PbMnO6", "space_group": "R3", "property": "refractive index and optical absorption", "method": {"name": "r²SCAN by independent particles, moved to HSE06's gap, without excitons, local fields, phonons or spin–orbit coupling", "program": "dft", "known_error": "We have no test on magnets, and in our tests on 54 other crystals with direct gaps over 1.2 eV, it missed the refractive index measured below the gap by 3% on average."}, "notes": ["In a magnet one shift for all transitions is crude, and those within an ion's own shell, which colour many such crystals, are missing. If p, d or f levels of Tl and Pb form a band edge, spin–orbit coupling mixes them, which can brighten a weak or forbidden transition, though not one that parity forbids, and can shrink the spread between polarisations.", "Spin–orbit coupling, which is left out, narrows the band gap by an estimated 0.05 eV, and may move the onsets by as much.", "The onsets share the error of HSE06's gap. In our tests on 44 magnetic insulators of 3d metals, HSE06 missed the measured gap, mostly an edge of absorption, by 0.7 eV on average, and was usually too wide.", "The remaining notes are on the crystal's structure and ground state.", "r²SCAN can choose the wrong magnetic order, or give one to a crystal that really has none."], "caution": "Some of these results are doubtful; see the notes after them.", "values": {"refractive_index_at_long_wavelengths": 2.83, "electronic_permittivity": 8.01, "refractive_index_at_589_nm": 3.37, "refractive_index_at_589_nm_by_polarisation": {"across c": 3.38, "along c": 3.35}, "birefringence_at_long_wavelengths": 0.115, "birefringence_at_589_nm": 0.192, "abbe_number": null, "onset_of_direct_absorption_at_1_per_μm_eV": 1.65, "onset_above_band_gap_eV": 0.17, "onset_of_direct_absorption_at_10_per_μm_eV": 1.93, "direct_absorption_at_589_nm_per_μm": 18, "efficiency_of_an_ideal_solar_cell_0.5_μm_thick_by_direct_absorption_percent": 26.4}, "structure": {"cell": {"a": 5.626, "c": 14.961}, "sites": [["Tl", "3a", 0, 0, 0], ["Tl", "3a", 0, 0, 0.4805], ["Pb", "3a", 0, 0, 0.2194], ["Mn", "3a", 0, 0, 0.6937], ["O", "9b", 0.0166, 0.2699, 0.6118], ["O", "9b", 0.0305, 0.6469, 0.4271]], "relaxed_in": "r²SCAN", "starting_structure": "a calculated one from the Alexandria database"}, "ground_state": {"method": "r²SCAN", "program": "dft", "energy_above_hull_meV_per_atom": 112, "magnetic_order": "antiferromagnetic"}, "notes_on_the_results": {"notes": ["Every transition is moved up by 0.66 eV, which makes the least direct gap 1.57 eV, as in HSE06. The band gap in HSE06 is 1.47 eV, and without phonons nothing is absorbed between the two.", "The transition across r²SCAN's least direct gap is weak: its Kane energy 2|p|²/m is 0.19 eV, as a mean over polarisations (0.28 across c and 0.00 along c). The first transition at that point whose mean Kane energy is 1 eV or more lies 2.52 eV higher.", "Some polarisation reaches 1 per μm at 1.59 eV, and at 1.73 eV all of them do, a spread of 0.14 eV. By axis, it is first reached at 1.63 eV across c and 1.70 eV along c.", "Up to 9 eV, the mean ε₂, smoothed by 0.1 eV, has peaks of 6.0 at 2.2 eV, 7.8 at 4.1 eV and 5.1 at 6.6 eV.", "Light of 589 nm lies above the direct gap, so the index there is the real part of a complex one, which we haven't tested and which can change fast with the wavelength. The mean index doesn't rise from 656 nm to 486, where it is 3.58 and 2.96, so it has no Abbe number.", "Sunlight (AM1.5G) offers 29.9 mA/cm² above the band gap of 1.47 eV, of which a film 500 nm thick on a mirror, with no reflection at its front, absorbs 24.5 by direct transitions. With only the radiative loss of a perfect absorber with that gap, a film's efficiency would be 26.4%.", "The order of its spins splits polarisations that the given structure makes alike, so the spread of the onsets is unsure, and the birefringence may owe something to that order.", "The remaining notes are on the crystal's structure and ground state.", "Without a U, the gap in r²SCAN of a compound with moments on an open d shell can be several times too narrow."]}, "run_times": {"this_property": ["HSE06 single point with band energies (20 atoms, 24 k-points, bands at 6 k-points, spin-polarised): 2.5 min on 16 vCPUs (Intel Xeon).", "r²SCAN single point with independent-particle optics (20 atoms, 160 k-points, 161 bands, k·p interpolation between the k-points, spin-polarised): 3.8 min on 16 vCPUs (Intel Xeon).", "r²SCAN single point with independent-particle optics (20 atoms, 160 k-points, 1 k-point for the optics, 36 empty bands, spin-polarised): 2.7 min on 16 vCPUs (Intel Xeon).", "Together these used 2.4 vCPU-hours."]}}